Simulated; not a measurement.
{"formula": "Ba2Rh2Ga3", "space_group": "C2/m", "property": "orbital make-up of the electronic states", "method": {"name": "r²SCAN, with Löwdin's projections of the states", "program": "our DFT code", "known_error": "In our tests on 61 crystals, our DFT code and VASP agreed within 0.05 eV on a centre and 1 point on a share nine times in ten, but another choice of orbitals often changes a share by 10 to 60% of itself, and typically moves a centre by 0.1 eV, or by 0.3 for an early metal's d and 0.7 for a metal's p."}, "notes": ["Our DFT code projects the states on free atoms' orbitals, made orthogonal by Löwdin's method, and our own script averages over energy, so counts and shares are approximate.", "A shell's centre is the mean energy of the middle 80% of its filled states, over all its element's atoms, and its marks are the means around their 10% and 90% points. Its count includes its share of the bonds, so a formally empty shell has one too.", "Energies are from the Fermi level, and states are counted down to −12 eV, or −17 for Ba 5p, Ga 4s and Ga 4p. A shell may have gaps between its marks, so its centre is a mean and needn't be a level. Weight in a distant band can pull a mark far out, and the centre too.", "Densities of states are of both spins, and are converged to about 5%, except beside narrow peaks and in dips. Those at the Fermi level are averaged over about 0.1 eV, so beside a steep edge they take in its tail.", "The rest of the states lies in shells that aren't named, such as most elements' outer s, or in no orbital, as between the atoms. Most metals' empty p shells aren't projected on, so their neighbours' counts and shares take in part of that weight.", "The empty d shell of Ba is projected on for the shares, and not for the counts.", "The d shell of Ba is wide enough to take in part of the neighbours' states, so its weight at the Fermi level can be too high.", "These states are calculated without spin–orbit coupling, which would split Ba 5p."], "values": {"filled_shells": {"Ba 5p": {"electrons_per_atom": 5.9, "centre_eV": -13.92, "lower_mark_eV": -14.4, "upper_mark_eV": -13.2}, "Rh 4d": {"electrons_per_atom": 8.6, "centre_eV": -2.29, "lower_mark_eV": -3.9, "upper_mark_eV": -1.2}, "Ga 4s": {"electrons_per_atom": 1.3, "centre_eV": -6.46, "lower_mark_eV": -8.6, "upper_mark_eV": -2.3}, "Ga 4p": {"electrons_per_atom": 2.3, "centre_eV": -2.81, "lower_mark_eV": -7.8, "upper_mark_eV": -0.5}}, "states_at_the_fermi_level_per_eV_per_atom": 0.47, "mean_states_per_eV_per_atom_in_ranges_from_the_fermi_level": {"−1.5 to 0 eV": 0.57, "−0.3 to 0 eV": 0.38, "0 to 0.3 eV": 0.5, "0 to 1.5 eV": 0.58}, "shares_at_the_fermi_level_percent": {"Ga 4p": 37, "Ba 5d": 26, "Rh 4d": 24, "Ga 4s": 3, "the rest": 10}, "states_at_the_fermi_level_per_eV_per_atom_of_its_element": {"Ba 5d": 0.42, "Rh 4d": 0.4, "Ga 4s": 0.036, "Ga 4p": 0.41}}, "structure": {"cell": {"a": 11.612, "b": 4.056, "c": 7.992, "beta": 121.11}, "sites": [["Ba", "4i", 0.3627, 0, 0.2444], ["Rh", "4i", 0.3849, 0, 0.7907], ["Ga", "2a", 0, 0, 0], ["Ga", "4i", 0.1611, 0, 0.4374]], "relaxed_in": "r²SCAN", "starting_structure": "a calculated one from the Open Quantum Materials Database"}, "ground_state": {"method": "r²SCAN", "program": "our DFT code", "energy_above_hull_meV_per_atom": 64, "magnetic_order": "none"}, "notes_on_the_results": {"notes": ["Within 1.5 eV of the Fermi level the density of states, per eV and atom and averaged over about 0.1 eV, is highest (0.89) at −1.20 eV. Within 1.5 eV of the Fermi level it is lowest (0.37) at −0.20 eV."]}, "run_times": {"this_property": ["Our DFT code, r²SCAN single point with density of states, 2 runs (7 atoms, 10×10×10 k-mesh, 18×18×18 k-mesh for the density of states): 74 s to 1.7 min each on 16 vCPUs (AMD EPYC).", "Of these, the runs added for the analysis of the shells (methods run: r²SCAN) used 27 vCPU-minutes.", "Of these, the runs added for the analysis of the Fermi level (methods run: r²SCAN) used 20 vCPU-minutes.", "A calculation may also rest on runs that weren't added for it."]}}